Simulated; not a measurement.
{"formula": "Rh2SnP", "space_group": "Pmmn", "property": "optical response and colour of a metal", "method": {"name": "r²SCAN", "program": "dft", "known_error": "In our tests on 21 metals, its reflectance near 633 nm missed the measured one by 4 percentage points in the median, but by 19 to 28 in copper, TiN and AuAl₂, and in an earlier test by 38 in VN."}, "notes": ["The spectrum is that of independent particles, without local fields or spin–orbit coupling. The free electrons' damping isn't calculated, but taken as 0.1 eV. The transitions between bands are smeared by 0.1 eV, and their lifetimes, which would smooth peaks and dips, are left out.", "A reflectance is a flat surface's at normal incidence, and the colour is that of its mirror reflection in daylight. They and ε are means over polarisations. The film is free-standing and has that mean ε, and the sunlight is AM1.5G. The sphere is far smaller than the wavelength, and a value for a range is a mean over photon energy.", "The lowest plasmon is taken as the first energy at which ε₁ rises through zero with an ε₂ under 2, or under 5 if that zero is sharp. The strongest peak of energy loss can lie far higher. Over 8 eV ε₁ often grazes zero, so the plasmon can be many eV wide, and another zero could have counted. Its energy hasn't been tested against measurement."], "structure": {"origin_choice": 2, "cell": {"a": 3.681, "b": 5.593, "c": 6.374}, "sites": [["Rh", "4e", 0.25, 0.0054, 0.19], ["Sn", "2a", 0.25, 0.25, 0.5741], ["P", "2b", 0.25, 0.75, 0.9025]], "relaxed_in": "r²SCAN", "starting_structure": "a calculated one from the Open Quantum Materials Database"}, "values": {"unscreened_plasma_energy_of_free_electrons_eV": 4.73, "least_unscreened_plasma_energy_over_polarisations_eV": 4.17, "polarisation_of_plasmon_and_onset": "along a", "lowest_plasmon_eV": 19.49, "interband_onset_eV": null, "reflectance_percent": {"450 nm": 47, "550 nm": 54, "633 nm": 53, "650 nm": 53}, "permittivity_at_633_nm": {"ε1": 2.6, "ε2": 18}, "interband_ε2": {"0.5 eV": 24, "0.75 eV": 17, "1 eV": 24, "1.25 eV": 29, "1.5 eV": 23, "2 eV": 18, "3 eV": 11, "5 eV": 13}, "colour_CIELAB": {"L*": 78, "a*": -2, "b*": 6, "C*": 7}, "sunlight_absorbed_by_an_opaque_piece_percent": 45, "daylight_through_a_10_nm_film_percent": 26, "width_of_hyperbolic_range_eV": 0.0, "absorption_of_a_small_sphere_in_water_um2_per_um3": {"400 to 700 nm": 16, "700 to 1350 nm": 5.7}, "mean_interband_ε2_from_800_to_2500_nm": 23}, "ground_state": {"method": "r²SCAN", "program": "dft", "energy_above_hull_meV_per_atom": 29, "magnetic_order": "none"}, "notes_on_the_results": {"notes": ["The free electrons' plasma energy is 4.73 eV (5.6 along a, 4.2 along b and 4.2 along c). The plasmon is given for light polarised along a, where the crystal conducts best. That polarisation's ε₁ first rises through zero at 0.93 eV, but with an ε₂ of 33 that is too damped to count as a plasmon. The lowest zero that is sharp, or has little loss, is the plasmon at 19.49 eV.", "Up to 8 eV, the mean ε₂ of the transitions between bands has local peaks of 28 at 1.2 eV and 13 at 5.0 eV. For light polarised along a, the ε₂ of the transitions between bands is already over 1 at 0.3 eV, the lowest energy that is looked at, so no onset is given. A clear window, in which it stays under 1 just above the plasmon, is looked for only where the plasmon lies under 5 eV.", "At 633 nm, by axis, ε is −10 + 18i along a, 13 + 12i along b and 4.9 + 25i along c. Depending on the polarisation, it reflects 65% along a, 41% along b and 55% along c, a contrast of 24 points.", "The absorption of a small sphere of it in water has no strong, clear peak between 0.5 and 5 eV, but rises to 36 μm² per μm³ by 5 eV. The sphere's plasmon needs ε₁ near −3.5 and a small ε₂.", "From 1.15 eV to 3.82 eV, ε₁ is negative for one polarisation and positive for another, and that is the widest of several such stretches. But to count as hyperbolic it has to be larger in size than ε₂ in both, and no such range is 0.05 eV wide. Within that stretch it comes nearest at 1.88 eV, where ε is −11 + 20i along a, 13 + 10i along b and 5.1 + 24i along c.", "The remaining notes are on the crystal's structure and ground state.", "The crystal lies 29 meV per atom above another structure of this formula, one from Alexandria in space group P2_1/c."]}, "run_times": {"this_property": ["r²SCAN single point with independent-particle optics (8 atoms, 450 k-points, 225-point k-mesh for the optics, 116 bands, k·p interpolation between the k-points): 82 s on 4 vCPUs (AMD EPYC)."]}}